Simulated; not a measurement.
{"film": "amorphous In–Ga–Zn oxide (In:Ga:Zn = 10:1:1)", "defect": "an oxygen vacancy", "method": "Plane-wave PAW DFT in VASP 6.6.1, with the potentials In_d, Ga_d_GW, Zn, O and H, at 450 eV, in a periodic amorphous cell of about 72 metal atoms, made self-consistent at the one k-point (¼, ¼, ¼). Each run begins with a rough one in PBEsol, which in a charged cell gives a BRMIX warning, as it starts from neutral atoms. Every run is a single point at a structure that r²SCAN relaxed in our DFT code, in a cell that a learned potential had quenched. A defect's structure is a minimum from a search about one site. It needn't be the lowest there, nor its charge the stable one. The cell has one defect for about 100 O, and a uniform background cancels any charge. Its O are matched to the perfect film's by the least movement, which also names any vacant site, and a distance from the defect is from the nearest of that site and its H. r²SCAN and LAK are meta-GGAs, and HSE06 is a screened hybrid. A shift is a core electron's binding energy, as XPS sees it, less its element's mean in the perfect cell. An initial-state shift has no hole, and is that of the depth of r²SCAN's 1s level, for the metals too. A shift with the hole comes from the cost in total energy of taking an electron from one atom's O 1s, In 3d, Ga 2p or Zn 2p shell and out of the cell, while the valence electrons relax, without spin, and the atoms and the other core electrons are held. That cost less the 1s level's depth is set against its mean over eight O, or two atoms of that metal, drawn at random from the perfect cell, and the difference is added to the initial-state shift. A defect's cell is aligned with the perfect one on the levels of the half of the atoms that lie furthest from the defect. The atoms described are any hydroxyl's O, the nearest metal to any H on metal and, where electrons are trapped, the nearby metal or pair of metals whose spheres gain most s electrons in r²SCAN. Beside an H, those must also match the metals that hold the electrons in our DFT code. If that leaves no O or no metal, the most changed one is added, which is that within 4 Å whose 1s level the defect moves most, up or down. In, Ga and Zn count as bonded to O within 2.65, 2.35 and 2.5 Å, and to H within 2.45, 2.2 and 2.25, and H to O within 1.3.", "film's_making": "The film is modelled by 7 cubic, periodic and stoichiometric cells of 177 atoms, with no surface and no hydrogen of their own. A learned potential cooled each from a melt, at 30 K/ps from 1,900 to 700 K, at no pressure. Most compositions were cooled more slowly, but those like this one then tend to crystallise. 1 more of this film's cells was dropped for beginning to crystallise. r²SCAN relaxed the cells to zero pressure, though a cube keeps a shear stress of about 1 GPa, and aged them: it put a vacancy (neutral, and +2) or a proton at each O, or a hydride beside each metal atom, relaxed, undid that and relaxed again, and kept any form that was over 0.04 eV lower with no O–O or metal–metal bond. A wider search can still find lower ones. A sputtered or ALD film isn't made so, and its structure may differ.", "known_errors": "An initial-state shift can have the wrong sign beside a defect: in our first 450 or so defects, r²SCAN's hole added 0.4 to 1.0 eV at a hydroxyl, and took 0.3 to 1.0 eV from a metal with trapped electrons, 0.2 ± 0.1 from a hydride's metal and 0.1 ± 0.2 from an O beside a vacancy. Beside a charged defect that was alone, with no free carriers, the shifts would be roughly 0.2 eV higher for each positive charge and lower for each negative one, which can be 100% of them, and that isn't added. The few drawn atoms leave the zero of the shifts with a hole unsure by about 0.04 eV, or 8% of a shift of 0.5 eV. In five defects' cells, a cutoff of 600 eV or four k-points moved r²SCAN's shifts by at most 0.01 eV, or 2% of their mean size. Between gases, such shifts were within about 5% of those of PySCF with all electrons, though each metal had only two or three gases. No larger cell was tried, and no second code has repeated a film.", "lab_check": "Against hydroxyls' measured O 1s shifts in eight crystalline hydroxides and oxyhydroxides, r²SCAN's were 14% (0.16 eV) off on average, mostly too small, which passes our bar of 25%. LAK's and HSE06's were 12% off. In amorphous InGaZnO₄, ZnGa₂O₄ and ZnAl₂O₄, seven separations of O 1s from a metal's line, less the same in that metal's own oxide, were 92% (0.23 eV) off in r²SCAN, which misses that bar, though the sources themselves scatter by 0.1 to 0.3 eV. The shifts of metal–metal bonds in GaSe and InSe had the right sign and were 33% too small, but are too few for a test. No shift at a vacancy or a hydride was checked.", "series": "XPS shifts: oxygen vacancies in amorphous In–Ga–Zn oxide (In:Ga:Zn = 10:1:1)", "cell": {"name": "cell 3, site 150", "atoms_with_no_defect": "In60 Ga6 Zn6 O105", "side_Å": 13.24, "film's_density_g/cm³": 6.57}, "charge": "0", "metals_about_the_vacant_site_in_the_perfect_film": "In2Zn", "atoms_within_4_Å_of_the_defect_or_described_below,_by_their_numbers_in_this_cell,_xyz_in_Å": "the vacant site: 0.00 0.00 0.00; In 26: 0.08 -1.47 0.93; In 13: -1.37 1.23 0.21; Zn 70: 0.24 -0.36 -2.08; O 118: 0.55 2.17 -1.33; O 82: -1.69 -0.72 -2.06; O 156: 2.29 0.04 -1.64; O 124: 0.04 2.39 1.61; O 153: -2.76 -0.07 1.26; O 74: 1.59 -2.76 0.26; O 163: -1.12 -3.05 -0.38; O 78: 0.95 -0.87 3.02; O 158: 2.63 1.48 1.50; O 110: 0.93 -2.26 -2.33; In 21: 0.96 1.17 3.08; In 19: 1.62 3.05 0.35; O 146: -2.42 2.12 -1.54; O 127: -1.16 -2.54 2.33; O 147: -1.44 0.80 3.50; In 34: 3.86 0.57 -0.19; O 98: 0.69 0.69 -3.82", "about_this_form": ["In r²SCAN this form's highest filled level lies over the conduction edge or within 0.3 eV of it, so in a larger cell the band may take its electrons.", "The perfect film here is a lower form of the cell, to which the search for this defect led, though the drawn atoms are the first form's."], "atoms": [{"line": "O 1s of atom 118", "is": "the most changed O within 4 Å", "neighbours_(and_how_many_O_each_metal_has)": "In at 2.08 Å (6 O), In at 2.18 Å (6 O), In at 2.26 Å (6 O), In at 2.63 Å (5 O)", "from_the_defect_Å": 2.6, "in_the_perfect_film": "In at 2.04 Å (5 O), In at 2.14 Å (6 O), In at 2.17 Å (6 O)", "moved_from_there_Å": 0.2, "initial-state_shift_in_r²SCAN_eV": -0.08, "of_which_the_change_from_the_perfect_film_eV": 0.35, "shift_with_the_hole_eV": {"r²SCAN": -0.36, "LAK": -0.4, "HSE06": -0.39}}, {"line": "In 3d of atom 26", "is": "a metal with a share of the trapped electrons", "neighbours": "O at 2.09, 2.15, 2.34 and 2.37 Å; nearest metal Zn at 3.14 Å", "from_the_defect_Å": 1.75, "in_the_perfect_film": "O at 2.03, 2.06, 2.09, 2.22 and 2.35 Å; nearest metal Zn at 3.08 Å", "moved_from_there_Å": 0.28, "s_electrons_gained_in_r²SCAN": 0.1, "initial-state_shift_in_r²SCAN_eV": 0.01, "of_which_the_change_from_the_perfect_film_eV": 0.51, "shift_with_the_hole_eV": {"r²SCAN": -0.82, "LAK": -0.88, "HSE06": -0.92}}, {"line": "In 3d of atom 13", "is": "a metal with a share of the trapped electrons", "neighbours": "O at 2.18, 2.22, 2.24, 2.30 and 2.63 Å; nearest metal In at 3.15 Å", "from_the_defect_Å": 1.86, "in_the_perfect_film": "O at 2.04, 2.15, 2.16, 2.17 and 2.29 Å; nearest metal In at 3.17 Å", "moved_from_there_Å": 0.19, "s_electrons_gained_in_r²SCAN": 0.05, "initial-state_shift_in_r²SCAN_eV": 0.53, "of_which_the_change_from_the_perfect_film_eV": 0.55, "shift_with_the_hole_eV": {"r²SCAN": -0.19, "LAK": -0.2, "HSE06": -0.28}}], "other_atoms_within_4_Å": {"columns": "the atom (and its neighbours), its distance from the defect in Å, its initial-state shift in r²SCAN, and the change in that from the perfect film, in eV", "rows": ["Zn 70 (4 O, was 5 O) 2.13 0.41 0.81", "O 82 (In2Zn) 2.76 -0.36 0.33", "O 156 (In3Zn) 2.82 -0.13 0.30", "O 124 (In4) 2.88 0.16 0.06", "O 153 (In2Ga) 3.04 -0.35 0.06", "O 74 (In3) 3.19 -0.79 -0.05", "O 163 (In3Zn) 3.27 -0.57 -0.01", "O 78 (In3) 3.28 -0.06 -0.07", "O 158 (In4) 3.37 0.22 0.04", "O 110 (In2Zn2) 3.38 -0.18 0.09", "In 21 (6 O) 3.43 0.18 -0.06", "In 19 (6 O) 3.47 -0.24 0.09", "O 146 (In4, was In3) 3.56 -0.33 -0.06", "O 127 (In3Zn) 3.64 -0.50 -0.20", "O 147 (In4) 3.86 -0.01 -0.07", "In 34 (6 O) 3.91 0.29 0.11", "O 98 (In3Zn) 3.95 0.37 0.16"]}, "initial-state_shifts_in_r²SCAN_of_the_cell's_104_O": {"mean_change_from_the_perfect_film_of_the_14_within_4_Å_eV": 0.07, "greatest_eV": {"here": 0.86, "at_the_same_sites_in_the_perfect_film": 0.88}, "number_over_+0.8_eV": {"here": 1, "at_the_same_sites_in_the_perfect_film": 1}}, "mean_seconds_for_one_hole_on_16_vCPUs,_with_the_last_two_starting_from_r²SCAN's_orbitals": {"the start in PBEsol": 266, "r²SCAN": 397, "LAK": 594, "HSE06": 2570}, "run_times": ["r²SCAN ground state, with core levels and field gradients, in VASP, 2 runs (176 to 177 atoms): 674 to 779 s each on 16 vCPUs (AMD EPYC, Intel Xeon).", "single points with a core hole in r²SCAN, then LAK, then HSE06, in VASP, 3 runs (176 atoms): 2,886 to 4,997 s each on 16 vCPUs (AMD EPYC, Intel Xeon).", "LAK ground state, with core levels and field gradients, in VASP (176 atoms): 1,121 s on 16 vCPUs (AMD EPYC).", "HSE06 ground state, with core levels and field gradients, in VASP (176 atoms): 3,083 s on 16 vCPUs (AMD EPYC)."]}